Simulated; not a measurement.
{"formula": "Ga2Te2Se", "space_group": "Cc", "property": "lattice thermal conductivity", "of": {"temperature_K": 600}, "method": {"name": "the phonons' Boltzmann equation with three-phonon, four-phonon and isotope scattering, and wave-like tunnelling between branches, on forces from r²SCAN+rVV10", "program": "The DFT code, phono3py 4.13 and FourPhonon 1.3, with our own scripts for the force constants", "known_error": "In our test of r²SCAN near 300 K on 44 crystals that are bonded in three dimensions, it lay typically 13% above single crystals' measured values and 50% above polycrystals', and one in ten was off by a factor of 2."}, "notes": ["Te and Se are ordered here on sites with like surroundings, over which a real sample may mix them at random. The conductivity is the ordered model's. Scattering by disorder is left out, so the disordered alloy's may be several times lower, above all where it mixes unlike masses.", "The conductivity is a mean over directions, for the perfect lattice as it is at 0 K, whether or not that survives to this temperature.", "The force constants were fitted to the forces in 142 randomly displaced supercells, with Born charges found by perturbation theory with r²SCAN.", "The strongest bonds set the cubic forces' share, which says little of a loosely held atom.", "The carriers' medians are weighted by the heat that each mode carries, and that of the free path needn't be the product of the other two. These medians follow whichever modes still carry the heat, so more scattering can raise them.", "Branches are counted from the lowest at each wavevector.", "The phonons' mesh has 990 wavevectors, and a listed mode's share of the heat is that of all its equivalent wavevectors together. The modes nearest Γ also stand for the longer waves that the mesh misses, so their shares, and those of the lowest frequencies, depend on the mesh. The four-phonon rates are sampled at random, so the lifetime and share of a mode that is scattered mostly that way can be far off.", "Tunnelling between branches is in the conductivity, and is left out of the shares of the heat and of the medians.", "An element's sites are numbered in the order in which the structure lists them.", "Wavevectors q are in the reciprocal axes of the conventional cell.", "The values leave out spin–orbit coupling.", "The remaining notes are on the crystal's structure and ground state.", "Without spin–orbit coupling, a narrow gap in r²SCAN+rVV10 of a compound of Sb, Te, Hg or Tl can be too wide as well as too narrow."], "values": {"conductivity_W_per_m_K": 1.1, "conductivity_by_axis_W_per_m_K": {"a": 0.96, "b": 0.8, "c": 1.4}, "principal_conductivities_W_per_m_K": [0.8, 0.95, 1.4], "isotopically_pure_conductivity_W_per_m_K": 1.1, "conductivity_in_100_nm_grains_W_per_m_K": 0.8, "conductivity_by_axis_within_one_100_nm_grain_W_per_m_K": {"a": 0.73, "b": 0.59, "c": 1.0}, "frequency_below_which_heat_is_carried_in_100_nm_grains_cm-1": {"50%": 33, "90%": 82}, "percent_of_heat_by_the_lowest_three_branches_in_100_nm_grains": 64, "lattice_thermal_diffusivity_mm2_per_s": 0.77, "isochoric_heat_capacity_MJ_per_m3_K": 1.39, "heat_carriers": {"median_free_path_nm": 24, "median_speed_km_per_s": 1.6, "median_lifetime_ps": 14, "percent_of_heat_capacity_that_carries_half_the_heat": 0.73}, "frequency_below_which_heat_is_carried_cm-1": {"50%": 25, "90%": 74}, "percent_of_heat_by_frequency_cm-1": {"0 to 10": 5, "10 to 20": 27, "20 to 30": 26, "30 to 40": 13, "40 to 50": 5, "50 to 60": 4, "60 to 70": 7, "70 to 80": 5, "80 to 90": 2, "90 to 100": 1, "over 100": 5}, "percent_of_heat_by_branch": {"1": 25, "2": 28, "3": 20, "4": 2, "5": 2, "6": 3, "7 to 30": 20}, "modes_that_carry_the_most_heat": [{"branch": 3, "at": "q = (0, 1/11, 1/9)", "equivalent_wavevectors": 4, "frequency_cm-1": 25, "speed_km_per_s": 3.6, "lifetime_ps": 23, "percent_of_heat": 2.7}, {"branch": 1, "at": "q = (0, 0, 1/9)", "equivalent_wavevectors": 2, "frequency_cm-1": 10, "speed_km_per_s": 1.8, "lifetime_ps": 120, "percent_of_heat": 2.1}, {"branch": 3, "at": "q = (1/5, 1/11, −1/9)", "equivalent_wavevectors": 4, "frequency_cm-1": 21, "speed_km_per_s": 2.9, "lifetime_ps": 25, "percent_of_heat": 2.0}, {"branch": 1, "at": "q = (0, 1/11, 0)", "equivalent_wavevectors": 2, "frequency_cm-1": 6, "speed_km_per_s": 1.5, "lifetime_ps": 200, "percent_of_heat": 1.9}, {"branch": 3, "at": "q = (1/5, 0, −1/9)", "equivalent_wavevectors": 2, "frequency_cm-1": 18, "speed_km_per_s": 3.0, "lifetime_ps": 36, "percent_of_heat": 1.9}, {"branch": 3, "at": "q = (0, 0, 1/9)", "equivalent_wavevectors": 2, "frequency_cm-1": 23, "speed_km_per_s": 3.8, "lifetime_ps": 21, "percent_of_heat": 1.8}, {"branch": 2, "at": "q = (0, 0, 1/9)", "equivalent_wavevectors": 2, "frequency_cm-1": 11, "speed_km_per_s": 1.9, "lifetime_ps": 88, "percent_of_heat": 1.8}, {"branch": 3, "at": "q = (1/5, 0, 0)", "equivalent_wavevectors": 2, "frequency_cm-1": 21, "speed_km_per_s": 3.2, "lifetime_ps": 27, "percent_of_heat": 1.6}], "heat_capacity_weighted_anharmonic_linewidth_percent_of_frequency": 3.2, "that_linewidth_without_four_phonon_scattering_percent": 1.9, "cubic_forces_at_classical_thermal_displacements_percent_of_harmonic": 26, "four_phonon_percent_of_heat_carrying_phonons_scattering": 25, "tunnelling_percent_of_conductivity": 10}, "structure": {"cell": {"a": 12.217, "b": 7.265, "c": 7.649, "beta": 120.12}, "sites": [["Ga", "4a", 0, 0.0576, 0], ["Ga", "4a", 0.1741, 0.4068, 0.5036], ["Te", "4a", 0.0266, 0.4117, 0.1082], ["Te", "4a", 0.2167, 0.0955, 0.6778], ["Se", "4a", 0.3695, 0.4128, 0.1265]], "relaxed_in": "r²SCAN+rVV10", "starting_structure": "a calculated one from the Open Quantum Materials Database"}, "ground_state": {"method": "r²SCAN+rVV10", "program": "dft", "energy_above_hull_meV_per_atom": 30, "magnetic_order": "none"}, "notes_on_the_results": {"notes": ["The direction of the lowest principal value lies along b.", "The conductivity would be 37% higher without four-phonon scattering, and unchanged in the relaxation-time approximation.", "Our own correction for the longest sound waves, which phono3py's mesh samples poorly, gives 12% of the conductivity.", "The grains' walls are taken to scatter every phonon. The conductivity in grains includes 0.10 W/(m K) of tunnelling, which was calculated again with the walls' scattering added to the modes' widths. The values by axis within one grain include tunnelling.", "Tunnelling isn't calculated again for the mean values without four-phonon scattering and with one isotope of each element, but is held at 0.10 W/(m K).", "By the fitted force constants, the lowest optical mode at Γ is 42 cm⁻¹, with 87% of its kinetic energy on Te (68% on Te2 and 18% on Te1) and 12% on Ga; and the lowest mode of the waves that double the cell, at the zone-boundary point q = (1, 0, 0), is 31 cm⁻¹, with 85% of its kinetic energy on Te (74% on Te2 and 11% on Te1). Under 40 cm⁻¹ the fit can be off by tens of cm⁻¹, and can hide a weak instability. A mode can be low because its atoms are heavy, so these shares needn't show which atom is held most loosely.", "A separate calculation of its harmonic spectrum, by frozen waves, found no imaginary mode at its own wavevectors.", "The remaining notes are on the crystal's structure and ground state.", "Another structure of this formula, one from OQMD in space group Cc too but with its atoms arranged differently, lies 15 meV per atom below the crystal."]}, "run_times": {"this_property": ["Drawing of randomly displaced supercells: 2 s on 4 vCPUs (AMD EPYC).", "r²SCAN+rVV10 single point, 138 runs: from 5 s (30 atoms, 2×2×2 k-mesh) to 67 s (40 atoms, 12 k-points) on 16 vCPUs, summing to 38 min.", "r²SCAN+rVV10 single point, 8 runs (30 atoms, 6 k-points): 19 to 35 s each on 4 vCPUs (Intel Xeon), summing to 3.4 min.", "r²SCAN DFPT permittivity and Born charges with their ground state (10 atoms, 84 k-points, 288-point k-mesh for the density and further k-points of its own for the field's response): 3.4 min on 16 vCPUs (AMD EPYC).", "phono3py and FourPhonon, phonon Boltzmann transport with three-phonon scattering and randomly sampled four-phonon processes, after a fit of force constants to given forces (10 atoms, 990 three-phonon q-points): 5.2 min on 16 vCPUs (AMD EPYC).", "Together these used 13 vCPU-hours."]}}